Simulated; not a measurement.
{"subject": "InAs with Cl on 3.12% of the As sites (5.6×10²⁰ cm⁻³)", "series": ["Dopants on 3.12% of the As sites of InAs (5.6×10²⁰ cm⁻³)", "Cl on As in InAs"], "host": {"name": "InAs", "space_group": "F-43m", "conventional_vectors_ang": {"a": [6.082, 0.0, 0.0], "b": [0.0, 6.082, 0.0], "c": [0.0, 0.0, 6.082]}, "about": "Its lattice was relaxed beforehand in our DFT code, with r²SCAN+rVV10.", "conduction_edge_at": "Γ", "valence_edge_at": "Γ"}, "cell": {"about": "One neutral dopant in a periodic cell with the undoped lattice, so the dopants form an ordered array, all of them substitutional, with no pairs, clusters or compensating defects. It doesn't show whether so much can be dissolved, or how much of it would be active in a real sample. In particular, one neutral dopant can't form a negative DX centre by taking another's electron.", "formula": "In32As31Cl", "nearest_dopants_apart_ang": 12.2, "vectors_ang": [[12.165, 0.0, 0.0], [0.0, 12.165, 0.0], [0.0, 0.0, 12.165]]}, "structure": {"method": "r²SCAN in VASP 6.6.1 (our patched build), on a k-mesh of 3×3×3, through Γ, with our own optimiser. PBEsol first relaxed 6 starts with no symmetry in a cell of 64 atoms: the dopant on its site, with its neighbours moved out or in, with a bond broken in either of two ways, and shaken. r²SCAN then relaxed the lowest few there, each with the symmetry that it nearly had, and the best once more with no symmetry and a bond stretched. That search was repeated in a cell of 32 atoms, where free electrons cost more, and its best form, if new, was tried too. A form with less symmetry is taken only if it's lower by about 0.03 eV. In r²SCAN, a dopant whose valence differs from the replaced atom's began with a moment, and unless one is given lost it, or was lower without it. A hybrid's own relaxation, which wasn't run, might trap a carrier that this leaves free. This form came from a start that we added for this case, in this cell. ", "known_error": "The search can miss a lower form for a dopant with two or more spare electrons. ", "site": "As site, beside 4 In", "point_group": "mm2", "keeps_the_site's_symmetry": false, "dopant's_move_ang": 1.14, "bonds_ang": ["In 2.606", "In 2.606", "In 3.183", "In 3.183"], "the_replaced_atom's_bonds_ang": ["In 2.634", "In 2.634", "In 2.634", "In 2.634"], "atoms_near_the_dopant_ang": ["Cl 0.000 0.000 0.000", "In -0.758 -1.763 -1.763", "In -0.758 1.763 1.763", "In 2.807 -1.061 1.061", "In 2.807 1.061 -1.061", "As -2.014 -0.032 3.143", "As -2.014 0.032 -3.143", "As -2.014 3.143 -0.032", "As -2.014 -3.143 0.032", "In -3.476 -1.501 1.501", "In -3.476 1.501 -1.501", "As 1.301 2.796 -2.796", "As 1.301 -2.796 2.796"], "other_forms": [{"energy_over_it_eV": 0.32, "site": "As site, beside 4 In", "point_group": "3m", "keeps_the_site's_symmetry": false, "dopant's_move_ang": 1.21, "bonds_ang": ["In 2.740", "In 2.740", "In 2.740", "In 3.265"]}, {"energy_over_it_eV": 0.57, "site": "As site, beside 4 In", "point_group": "-43m", "keeps_the_site's_symmetry": true, "dopant's_move_ang": 0.0, "bonds_ang": ["In 2.817", "In 2.817", "In 2.817", "In 2.817"]}], "notes": ["Here the host is distorted throughout the cell, which changes its bands too."]}, "lattice_strain": {"method": "r²SCAN in VASP 6.6.1 (our patched build): the doped cell's stress, less the undoped cell's and corrected for the plane waves' cutoff and the forces left on its atoms, over the host's stiffness. This is the strain that would free the cell, to first order, averaged over the dopant's orientations. It includes the free carriers' own effect. The bands below are at the undoped lattice, and the gap's further change is the undoped host's under this strain, in r²SCAN.", "known_error": "Against measured lattices, for 17 dopants in Si, Ge, diamond, GaAs, GaSb and two oxides, the median error in the strain over the dopants' density was 0.25 Å³, or 9%, with every sign right, which passed our check. In those oxides, Nb's in SrTiO₃ was 1% too large, and Sn's in In₂O₃ 37% too small. It has no layered host.", "mean_linear_strain_percent": -0.022, "linear_strain_over_the_dopants'_density_ang3": -0.4, "gap's_further_change_eV": 0.004}, "bands": {"method": "Each method is a self-consistent run in VASP 6.6.1 (our patched build) on the structure above, with a Gaussian smearing of 0.08 eV and no spin–orbit coupling. Our own script unfolds its orbitals by projecting them on the host's Bloch states. A doped cell's band edge is where most of the weight of the host's edge state has gone, so the dopant's own states may lie in the gap beyond it. Where the dopant splits degenerate states, an edge or valley is the mean of those that fold onto one k-point of the cell. Changes are from the same cell with no dopant, and an edge's own shift is against the mean potential at the cores of the host's atoms beyond the dopant's neighbours. A share on an atom is that of the weight within all the atoms' spheres. Carriers count as free where over half of their orbital (or 35%, if that gives a whole number of them) lies on the host's few states nearest the edge, or nearly all on its nearest dozen, and the edge itself holds some. Two filled orbitals that share one such state evenly count as one. The plane waves reach 330 eV, with the PAW files As_GW, Cl_GW and In_d_GW. The array folds host states near the conduction edge onto each other, and the dopant's self-consistent potential mixes them. The scattering potential is the root-mean-square matrix element between those that first become nearly level, about 1.27 eV from the edge and 0.90 Å⁻¹ apart, times the cell's volume. Where a second band is nearly level at the same wavevector, the mean includes the element with it too, which may be zero by symmetry. In the Born approximation the rate of scattering between them goes as its square. It isn't a mobility, and says nothing of scattering between other states. It's left out where the dopant mixes them strongly with further levels. Levels are from the doped cell's valence edge, and their ranges are over the k-points that were run. The dopant's own are the states with over a quarter of their weight on it, within the energies that were looked at.", "known_error": "Which of a dopant's carriers are bound, and its own levels, weren't checked against measurements, and one dopant in a cell can't be a mixture of charge states. Mo on 6.25% of In₂O₃'s In sites has no free electrons here in HSE06, though measured Mo-doped films have 2 to 5×10²⁰ cm⁻³. In our tests on F in ZnO and Al in Si, a cutoff of 620 eV with finer grids moved the meta-GGAs' change of gap, Fermi level and mass by at most 1%. For Al in 54 atoms of Si, a finer k-mesh moved HSE06's by 3%, 1% and under 1%. The array's shape matters. For 147 dopants in two shapes of cell, scaled to one concentration, r²SCAN's change of gap differed by a median of 0.012 eV (28% of it), and for one in ten by over 0.04 eV, or more than its own size. ", "HSE06, a screened hybrid": {"k_mesh": "2×2×2, shifted off Γ", "spin": "It was run without spin.", "outcome": "It gives no free carriers.", "undoped_gap_eV": 0.381, "conduction_edge": {"note": "It isn't well defined, since the dopant spreads its weight over levels that lie well apart.", "split_between": [{"shift_eV": -0.964, "weight_percent": 18}, {"shift_eV": -0.359, "weight_percent": 7}, {"shift_eV": 0.284, "weight_percent": 66}]}, "valence_edge": {"shift_eV": -0.058, "weight_kept_percent": 88, "on_the_dopant_percent": 0.6, "split_between": [{"shift_eV": -0.097, "weight_percent": 59}, {"shift_eV": 0.022, "weight_percent": 29}]}, "gap_between_the_cell's_filled_and_empty_bands_at_the_k_points_run_eV": 0.643, "conduction_band_at_the_level_that_one_electron_for_each_dopant_would_reach": {"slope_over_the_undoped_band's": 0.84, "at_each_pair_of_k_points": [0.63, 0.91, 0.91], "with_only_the_seven_nearest_put_down_to_the_array": 0.82, "with_the_array's_own_slowing": 0.77, "weight_kept_percent": 77, "on_the_dopant_percent": 0.4, "on_the_replaced_atom_when_undoped_percent": 1.1}}, "r²SCAN, a meta-GGA": {"k_mesh": "3×3×3, through Γ", "spin": "It was run without spin.", "outcome": "It gives no free carriers.", "conduction_edge": {"note": "It isn't well defined, since the dopant spreads its weight over levels that lie well apart.", "split_between": [{"shift_eV": -0.719, "weight_percent": 23}, {"shift_eV": -0.129, "weight_percent": 10}, {"shift_eV": 0.311, "weight_percent": 57}]}, "valence_edge": {"shift_eV": -0.065, "weight_kept_percent": 86, "on_the_dopant_percent": 0.6, "split_between": [{"shift_eV": -0.096, "weight_percent": 58}, {"shift_eV": -0.001, "weight_percent": 28}]}, "gap_between_the_cell's_filled_and_empty_bands_at_the_k_points_run_eV": 0.427, "conduction_band_at_the_level_that_one_electron_for_each_dopant_would_reach": {"slope_over_the_undoped_band's": 0.83, "at_each_pair_of_k_points": [0.62, 0.9, 0.89], "with_only_the_seven_nearest_put_down_to_the_array": 0.81, "with_the_array's_own_slowing": 0.76, "weight_kept_percent": 75, "on_the_dopant_percent": 0.4, "on_the_replaced_atom_when_undoped_percent": 1.1}}, "TASK, a meta-GGA made for band gaps": {"k_mesh": "3×3×3, through Γ", "spin": "It was run without spin.", "outcome": "It gives no free carriers.", "gap_change_eV": 0.284, "conduction_edge": {"shift_eV": 0.235, "weight_kept_percent": 73, "on_the_dopant_percent": 0.7, "split_between": [{"shift_eV": -1.163, "weight_percent": 14}, {"shift_eV": 0.235, "weight_percent": 73}]}, "valence_edge": {"shift_eV": -0.049, "weight_kept_percent": 87, "on_the_dopant_percent": 0.7, "split_between": [{"shift_eV": -0.097, "weight_percent": 59}, {"shift_eV": 0.05, "weight_percent": 28}]}, "gap_between_the_cell's_filled_and_empty_bands_at_the_k_points_run_eV": 0.839, "conduction_band_at_the_level_that_one_electron_for_each_dopant_would_reach": {"slope_over_the_undoped_band's": 0.79, "at_each_pair_of_k_points": [0.39, 0.92, 0.91], "with_only_the_seven_nearest_put_down_to_the_array": 0.77, "with_the_array's_own_slowing": 0.74, "weight_kept_percent": 70, "on_the_dopant_percent": 0.4, "on_the_replaced_atom_when_undoped_percent": 1.2}, "scattering_potential_for_electrons_eV_ang3": 110.0, "notes": ["The cell's own gap is narrower than that between these edges, since other states lie between them."]}, "LAK, a meta-GGA made for gaps and bonding": {"k_mesh": "3×3×3, through Γ", "spin": "It was run without spin.", "outcome": "It gives no free carriers.", "gap_change_eV": 0.264, "conduction_edge": {"shift_eV": 0.218, "weight_kept_percent": 71, "on_the_dopant_percent": 0.7, "split_between": [{"shift_eV": -1.052, "weight_percent": 15}, {"shift_eV": 0.218, "weight_percent": 71}]}, "valence_edge": {"shift_eV": -0.046, "weight_kept_percent": 87, "on_the_dopant_percent": 0.7, "split_between": [{"shift_eV": -0.09, "weight_percent": 59}, {"shift_eV": 0.045, "weight_percent": 28}]}, "gap_between_the_cell's_filled_and_empty_bands_at_the_k_points_run_eV": 0.735, "conduction_band_at_the_level_that_one_electron_for_each_dopant_would_reach": {"slope_over_the_undoped_band's": 0.8, "at_each_pair_of_k_points": [0.51, 0.9, 0.89], "with_only_the_seven_nearest_put_down_to_the_array": 0.77, "with_the_array's_own_slowing": 0.7, "weight_kept_percent": 71, "on_the_dopant_percent": 0.5, "on_the_replaced_atom_when_undoped_percent": 1.1}, "scattering_potential_for_electrons_eV_ang3": 94.0, "impurity_bands_in_the_gap": [{"mean_eV": 0.07, "range_eV": [-0.01, 0.12], "filled_percent": 100, "on_the_dopant_percent": 7, "on_its_neighbours_percent": 29, "can_hold_electrons": 2}], "energies_looked_at_eV": [-1.1, 3.2], "notes": ["The cell's own gap is narrower than that between these edges, since other states lie between them."]}}, "run_times": ["PBEsol relaxation of a doped cell in VASP, 12 runs (32 to 64 atoms): 101 to 446 s each on 8 vCPUs (AMD EPYC, Intel Xeon).", "r²SCAN relaxation of a doped cell in VASP, 5 runs (64 atoms): 602 to 1,625 s each on 32 vCPUs (AMD EPYC, Intel Xeon).", "r²SCAN relaxation of a doped cell in VASP, 6 runs (32 atoms): 314 to 2,010 s each on 16 vCPUs (AMD EPYC, Intel Xeon).", "r²SCAN bands of the doped cell in VASP (64 atoms): 1,419 s on 32 vCPUs (AMD EPYC).", "r²SCAN bands of the undoped cell in VASP (64 atoms): 592 s on 32 vCPUs (AMD EPYC).", "TASK bands of the doped cell in VASP (64 atoms): 953 s on 32 vCPUs (AMD EPYC).", "TASK bands of the undoped cell in VASP (64 atoms): 578 s on 32 vCPUs (Intel Xeon).", "LAK bands of the doped cell in VASP (64 atoms): 1,559 s on 32 vCPUs (AMD EPYC).", "LAK bands of the undoped cell in VASP (64 atoms): 527 s on 32 vCPUs (Intel Xeon).", "HSE06 bands of the doped cell in VASP (64 atoms): 6,968 s on 32 vCPUs (AMD EPYC).", "HSE06 bands of the undoped cell in VASP (64 atoms): 6,549 s on 32 vCPUs (AMD EPYC).", "r²SCAN stress of the doped cell in VASP (64 atoms): 2,210 s on 16 vCPUs (AMD EPYC).", "r²SCAN stress of the undoped cell in VASP (64 atoms): 476 s on 32 vCPUs (AMD EPYC)."]}